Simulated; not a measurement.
{"formula": "Mn3Si", "space_group": "Fm-3m", "property": "a calculation that gave no result", "of": {"calculation": "the phonons' Boltzmann equation", "settings": {"functional": "r2SCAN", "temperature": 300, "grain": 100}}, "method": {"name": "the phonons' Boltzmann equation, for the crystal as relaxed in r²SCAN", "program": "dft"}, "notes": ["The remaining notes are on the crystal's structure and ground state.", "A real form can lie above another if it is made at high pressure or temperature. DFT can also misrank two forms, as r²SCAN puts rutile above anatase, and hcp Co above bcc.", "r²SCAN can give a metal moments that are too large, or that the real one lacks, and can choose the wrong order.", "r²SCAN's large moments on Mn made several metals' volumes over 5% too large in our tests."], "caution": "The crystal's structure or ground state is in some doubt; see the notes after the results.", "structure": {"cell": {"a": 5.645}, "sites": [["Mn", "4a", 0, 0, 0], ["Mn", "8c", 0.25, 0.25, 0.25], ["Si", "4b", 0.5, 0.5, 0.5]], "relaxed_in": "r²SCAN", "starting_structure": "a measured one from the Crystallography Open Database"}, "ground_state": {"method": "r²SCAN", "program": "dft", "energy_above_hull_meV_per_atom": 80, "magnetic_order": "ferrimagnetic"}, "notes_on_the_results": {"notes": ["The conductivity isn't settled, since in 2 of the first 2 pairs of displaced supercells the electrons settled with other magnetic moments than the crystal's at rest. The supercells have other k-points and another smearing than the ground state, which can change a metal's moments too.", "The remaining notes are on the crystal's structure and ground state.", "The crystal lies 80 meV per atom above another structure of this formula, one from our own calculations in space group I4/mmm."]}, "run_times": {"this_calculation": ["Drawing of randomly displaced supercells: 1 s on 4 vCPUs (Intel Xeon).", "r²SCAN single point, with its SCF unconverged, 2 runs (32 atoms, 60 k-points, spin-polarised): 8.9 to 13 min each on 16 vCPUs.", "r²SCAN single point, 2 runs (32 atoms, 60 k-points, spin-polarised): 6.3 to 12 min each on 32 vCPUs.", "r²SCAN single point, 2 runs (32 atoms, 45 k-points, spin-polarised): 5.2 to 12 min each on 16 vCPUs (AMD EPYC).", "Together these used 20 vCPU-hours."]}}